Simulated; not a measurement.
{"formula": "CsYZnTe2Se", "space_group": "Cmcm", "property": "Bader charges", "method": {"name": "r²SCAN+rVV10, with Bader's analysis of the density", "program": "our DFT code", "known_error": "In our tests on over 100 crystals, our DFT code's and VASP's mean charges of an element differed by 0.01 e in the median, and by about 0.3 e at most, in perchlorates, where our DFT code's match a calculation with all the electrons."}, "notes": ["A Bader charge is not an oxidation state: in a salt it's usually smaller, and in an alloy it also counts how the atoms share the space.", "Our own script averages the atoms' charges, and gives any maximum of the density on a bond between two like atoms of a non-metal or metalloid to those atoms.", "The values leave out spin–orbit coupling.", "The remaining notes are on the crystal's structure and ground state.", "The gap in r²SCAN+rVV10 is typically 20 to 30% too narrow, by our tests.", "With spin–orbit coupling a gap in r²SCAN+rVV10 is usually too narrow, so it needn't be nearer the real one than the gap without."], "values": {"mean_charges_e": {"Cs": 0.79, "Y": 1.9, "Zn": 0.62, "Te": -1.08, "Se": -1.15}, "mean_basin_volumes_Å3": {"Cs": 37.6, "Y": 15.8, "Zn": 15.6, "Te": 46.8, "Se": 34.9}}, "structure": {"cell": {"a": 4.298, "b": 16.381, "c": 11.215}, "sites": [["Cs", "4c", 0, 0.2696, 0.25], ["Y", "4a", 0, 0, 0], ["Zn", "4c", 0, 0.5421, 0.25], ["Te", "8f", 0, 0.3717, 0.5535], ["Se", "4c", 0, 0.9544, 0.25]], "relaxed_in": "r²SCAN+rVV10", "starting_structure": "a calculated one from the Open Quantum Materials Database"}, "ground_state": {"method": "r²SCAN+rVV10", "program": "our DFT code", "energy_above_hull_meV_per_atom": 4, "magnetic_order": "none"}, "run_times": {"this_property": ["Our DFT code, r²SCAN+rVV10 single point with Bader charges (12 atoms, 120 k-points): 33 s on 4 vCPUs (AMD EPYC)."]}}